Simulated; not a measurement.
{"formula": "GaAlP2", "space_group": "I-42d", "property": "electric field gradients and quadrupole couplings", "method": {"name": "r²SCAN", "program": "dft", "known_error": "In our tests on 74 crystals, 83 quadrupole couplings of various elements lay typically 10% from the measured ones, and within 25% four times in five, though small ones can be far off."}, "notes": ["The gradients are for atoms at rest. Vzz is the tensor's principal value of largest size. A coupling is the size of eQVzz/h, for the isotope's tabulated quadrupole moment Q (Stone, IAEA, INDC(NDS)-0833, 2021).", "The remaining notes are on the crystal's structure and ground state.", "The gap in r²SCAN is typically 20 to 30% too narrow, by our tests."], "caution": "Some of these results are doubtful; see the notes after them.", "structure": {"cell": {"a": 5.465, "c": 10.935}, "sites": [["Ga", "4a", 0, 0, 0], ["Al", "4b", 0, 0, 0.5], ["P", "8d", 0.2496, 0.25, 0.125]], "relaxed_in": "r²SCAN", "starting_structure": "a calculated one from the Alexandria database"}, "values": {"sites": {"Ga": {"Vzz_1e21_V_per_m2": -0.03, "asymmetry": 0.0, "isotope": "69Ga", "quadrupole_coupling_size_MHz": 0.123, "highest_NQR_line_MHz": 0.062}, "Al": {"Vzz_1e21_V_per_m2": 0.008, "asymmetry": 0.0, "Vzz_axis": "along c", "isotope": "27Al", "quadrupole_coupling_size_MHz": 0.029, "highest_NQR_line_MHz": 0.009}, "P": {"Vzz_1e21_V_per_m2": -2.15, "asymmetry": 0.94}}}, "ground_state": {"method": "r²SCAN", "program": "dft", "energy_above_hull_meV_per_atom": 4, "magnetic_order": "none"}, "notes_on_the_results": {"notes": ["By Löwdin's projections, Al's p orbital along the axis of Vzz holds 0.58 electrons, and the two across it 0.58 each on average. These counts move charge from anions to cations, so they compare only between sites with like neighbours, and to about 0.03 electron. In our tests an imbalance of under 0.2 electron followed the gradient poorly.", "Where the asymmetry is near 1, Vzz's sign and axis say little."]}, "run_times": {"this_property": ["r²SCAN single point with electric field gradients (8 atoms, 245 k-points): 6 s on 4 vCPUs (AMD EPYC).", "r²SCAN single point (8 atoms, 245 k-points): 8 s on 4 vCPUs (AMD EPYC).", "Together these used 56 vCPU-seconds."]}}